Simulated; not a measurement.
{"formula": "Mg12PdIn3", "space_group": "P4/mmm", "property": "optical response and colour of a metal", "method": {"name": "r²SCAN", "program": "dft", "known_error": "In our tests on 21 metals, its reflectance near 633 nm missed the measured one by 4 percentage points in the median, but by 19 to 28 in copper, TiN and AuAl₂, and in an earlier test by 38 in VN."}, "notes": ["The spectrum is that of independent particles, without local fields or spin–orbit coupling. The free electrons' damping isn't calculated, but taken as 0.1 eV. The transitions between bands are smeared by 0.1 eV, and their lifetimes, which would smooth peaks and dips, are left out.", "A reflectance is a flat surface's at normal incidence, and the colour is that of its mirror reflection in daylight. They and ε are means over polarisations. The film is free-standing and has that mean ε, and the sunlight is AM1.5G. The sphere is far smaller than the wavelength, and a value for a range is a mean over photon energy.", "The lowest plasmon is taken as the first energy at which ε₁ rises through zero with an ε₂ under 2, or under 5 if that zero is sharp. The strongest peak of energy loss can lie far higher. Over 8 eV ε₁ often grazes zero, so the plasmon can be many eV wide, and another zero could have counted. Its energy hasn't been tested against measurement."], "values": {"unscreened_plasma_energy_of_free_electrons_eV": 6.39, "least_unscreened_plasma_energy_over_polarisations_eV": 5.89, "polarisation_of_plasmon_and_onset": "across c", "lowest_plasmon_eV": 11.62, "interband_onset_eV": null, "reflectance_percent": {"450 nm": 80, "550 nm": 81, "633 nm": 85, "650 nm": 85}, "permittivity_at_633_nm": {"ε1": -27, "ε2": 14}, "interband_ε2": {"0.5 eV": 119, "0.75 eV": 77, "1 eV": 49, "1.25 eV": 43, "1.5 eV": 35, "2 eV": 13, "3 eV": 6.5, "5 eV": 1.4}, "plasmonic_quality_−ε1/ε2_at_633_nm": 1.9, "colour_CIELAB": {"L*": 92, "a*": 2, "b*": 1, "C*": 2}, "sunlight_absorbed_by_an_opaque_piece_percent": 17, "daylight_through_a_10_nm_film_percent": 22, "width_of_hyperbolic_range_eV": 0.0, "absorption_of_a_small_sphere_in_water_um2_per_um3": {"400 to 700 nm": 8.8, "700 to 1350 nm": 1.8}, "mean_interband_ε2_from_800_to_2500_nm": 59}, "structure": {"cell": {"a": 4.423, "c": 17.302}, "sites": [["Mg", "1a", 0, 0, 0], ["Mg", "1b", 0, 0, 0.5], ["Mg", "2g", 0, 0, 0.2398], ["Mg", "4i", 0, 0.5, 0.1102], ["Mg", "4i", 0, 0.5, 0.3698], ["Pd", "1c", 0.5, 0.5, 0], ["In", "1d", 0.5, 0.5, 0.5], ["In", "2h", 0.5, 0.5, 0.2404]], "relaxed_in": "r²SCAN", "starting_structure": "a calculated one from the Alexandria database"}, "ground_state": {"method": "r²SCAN", "program": "dft", "energy_above_hull_meV_per_atom": 29, "magnetic_order": "none"}, "notes_on_the_results": {"notes": ["The free electrons' plasma energy is 6.39 eV (6.6 across c and 5.9 along c). The plasmon is given for light polarised across c, where the crystal conducts best. With the transitions between bands, the lowest plasmon lies at 11.62 eV, where that polarisation's ε₁ rises through zero and ε₂, with the free electrons' part, is 0.26.", "For light polarised across c, the ε₂ of the transitions between bands is already over 1 at 0.3 eV, the lowest energy that is looked at, so no onset is given. A clear window, in which it stays under 1 just above the plasmon, is looked for only where the plasmon lies under 5 eV.", "The absorption of a small sphere of it in water has no strong, clear peak between 0.5 and 5 eV, but rises to 214 μm² per μm³ by 5 eV. The sphere's plasmon needs ε₁ near −3.5 and a small ε₂."]}, "run_times": {"this_property": ["r²SCAN single point with independent-particle optics (16 atoms, 196 k-points, 98-point k-mesh for the optics, 194 bands, k·p interpolation between the k-points): 2.0 min on 4 vCPUs (AMD EPYC)."]}}